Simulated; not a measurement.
{"formula": "Cu5MnBr12", "space_group": "C2/m", "property": "altermagnetism and spin splitting", "method": {"name": "r²SCAN+U+rVV10 (U = 3 eV on Cu and 1.7 eV on Mn)", "program": "dft", "known_error": "Its classing of a given order agreed with a second analysis for all 137 antiferromagnets in our tests, so it is as sure as the calculated order and structure."}, "notes": ["These values belong to the calculated collinear order, which may well not be the real one, and another order would have others.", "The remaining notes are on the crystal's structure and ground state.", "In our tests on five chlorides and bromides, the gap in r²SCAN with a U was up to 1.5 eV too narrow.", "r²SCAN+U+rVV10 can choose the wrong magnetic order, or give one to a crystal that really has none.", "Where Cu is beyond divalent, the gap and the moments can be false: r²SCAN with a U gave both to LaCuO₃, whose films are paramagnetic metals (Wang et al., arXiv:2504.07369, 2025)."], "caution": "The crystal's structure or ground state is in some doubt; see the notes after the results.", "structure": {"cell": {"a": 6.972, "b": 10.6, "c": 12.586, "beta": 102.92}, "sites": [["Cu", "2a", 0, 0, 0], ["Cu", "4g", 0, 0.3327, 0], ["Cu", "4h", 0, 0.1688, 0.5], ["Mn", "2d", 0, 0.5, 0.5], ["Br", "4i", 0.0927, 0, 0.3871], ["Br", "4i", 0.3359, 0, 0.8801], ["Br", "8j", 0.0811, 0.3235, 0.3746], ["Br", "8j", 0.1662, 0.1667, 0.1186]], "relaxed_in": "r²SCAN+U+rVV10 (U = 3 eV on Cu and 1.7 eV on Mn)", "starting_structure": "a calculated one from the Alexandria database"}, "values": {"is_altermagnet": false, "largest_spin_moment_within_a_sphere_μB": 4.47}, "ground_state": {"method": "r²SCAN+U+rVV10", "program": "dft", "energy_above_hull_meV_per_atom": 13, "magnetic_order": "antiferromagnetic"}, "notes_on_the_results": {"notes": ["In the calculated order, spins are parallel out to 3.53 Å, and opposed in all of the Cu2–Cu2 pairs at 3.55 Å and in all of the Cu3–Cu3 pairs at 3.58 Å. An element's sites are numbered as they come in the structure. The real crystal's pattern can be another.", "It isn't an altermagnet, since a translation takes one spin's atoms to the other's, which makes the two spins' bands the same at every k-point. None of the orders that were searched is one.", "The remaining notes are on the crystal's structure and ground state.", "The crystal's relaxation moved far from the starting structure.", "In its magnetic order, a distortion strains the crystal by up to 0.3%, which is averaged out in the structure that is given."]}}